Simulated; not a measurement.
{"formula": "NiCo2S4", "space_group": "Fd-3m", "property": "plasma frequency and Fermi velocity", "method": {"name": "r²SCAN", "program": "The DFT code and BoltzTraP2 26.3.1", "known_error": "In our tests on 28 metals, its plasma frequencies missed the measured ones by 13% in the median and were mostly too high, most of all in the magnets Fe and FeSn, at 1.7 and 2.6 times the measured."}, "notes": ["BoltzTraP2 interpolated the bands from 104 irreducible k-points. The sums over the Fermi surface are at 300 K, without spin–orbit coupling. The plasma frequency is Drude's, unscreened. All electrons are taken to have one mean free path λ, which isn't calculated. Correlations that make electrons heavier are left out."], "structure": {"origin_choice": 2, "cell": {"a": 9.299}, "sites": [["Ni", "8a", 0.125, 0.125, 0.125], ["Co", "16d", 0.5, 0.5, 0.5], ["S", "32e", 0.259, 0.259, 0.259]], "relaxed_in": "r²SCAN", "starting_structure": "a calculated one from the Materials Project"}, "values": {"plasma_frequency_eV": 2.75, "rms_fermi_velocity_1e5_m_per_s": 3.12, "resistivity_times_mean_free_path_1e-16_ohm_m2": 22.2}, "ground_state": {"method": "r²SCAN", "program": "dft", "energy_above_hull_meV_per_atom": 0, "magnetic_order": "none"}, "run_times": {"this_property": ["r²SCAN single point with band energies, 2 runs (14 atoms, 6×6×6 k-mesh): 12 s (bands at 20 k-points) and 14 s (bands at 45 k-points) on 4 vCPUs (AMD EPYC).", "r²SCAN single point with band energies, 3 runs (14 atoms, 6×6×6 k-mesh): from 12 s (bands at 320 k-points) to 15 s (bands at 104 k-points) on 16 vCPUs, summing to 42 s.", "BoltzTraP2, band interpolation and Boltzmann transport, 3 runs (14 atoms): from 2 s (6 bands, 20 irreducible k-points) to 2 s (7 bands, 104 irreducible k-points) on 4 vCPUs (AMD EPYC), summing to 6 s.", "Together these used 13 vCPU-minutes."]}}